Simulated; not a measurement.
{"formula": "Sr4Ca4Mn5Fe3O24", "space_group": "P1", "property": "magnetic ground state among collinear orders", "method": {"name": "r²SCAN+U (U = 1.7 eV on Mn and 2.5 eV on Fe)", "program": "dft", "known_error": "On oxides and halides with a U in our tests, it told rightly whether a magnet has a net moment or is an antiferromagnet in 158 of 184, missed measured ordered moments by 0.3 μB on average, and gave an order to 10 of 11 that really have none. Its competing phases and elements may have used any of our builds. Put on one zero, their energies agreed within 0.13 meV per atom in nine of ten, but about one magnetic run in fifty ended in another state."}, "notes": ["The moments are spins alone, and a site's is that within a sphere whose radius is about 0.4 of its atom's shortest bond.", "A label such as Mn1 counts that element's sites, in the structure's order.", "The polarisation is averaged over about 0.1 eV."], "caution": "Some of these results are doubtful; see the notes after them.", "structure": {"cell": {"a": 7.559, "b": 7.567, "c": 7.591, "alpha": 89.98, "beta": 90.01, "gamma": 90.03}, "sites": [["Sr", "1a", 0, 0, 0], ["Sr", "1a", -0.0009, 0.5009, 0.4954], ["Sr", "1a", 0.5008, 0.5005, -0.0158], ["Sr", "1a", 0.5015, 0.5008, 0.4853], ["Ca", "1a", 0.5035, 0.9994, 0.4866], ["Ca", "1a", 0.5036, 0.9991, 0.9866], ["Ca", "1a", 0.9972, 0.5008, 0.9891], ["Ca", "1a", 1.0012, 0.9997, 0.5102], ["Mn", "1a", 0.251, 0.2479, 0.7436], ["Mn", "1a", 0.2511, 0.7524, 0.7435], ["Mn", "1a", 0.7514, 0.7527, 0.2424], ["Mn", "1a", 0.7504, 0.2481, 0.7435], ["Mn", "1a", 0.7505, 0.7525, 0.7434], ["Fe", "1a", 0.2505, 0.2478, 0.2423], ["Fe", "1a", 0.2503, 0.7524, 0.2421], ["Fe", "1a", 0.7514, 0.248, 0.2427], ["O", "1a", 0.0003, 0.7465, 0.7178], ["O", "1a", 0.0012, 0.2539, 0.7172], ["O", "1a", 0.0027, 0.2174, 0.2719], ["O", "1a", 0.2619, 0.5, 0.7211], ["O", "1a", 0.2279, 0.4999, 0.2603], ["O", "1a", 0.2766, 0.2203, 0.4962], ["O", "1a", 0.2744, 0.7786, 0.4952], ["O", "1a", 0.2204, 0.2768, 0.9904], ["O", "1a", 0.2217, 0.7253, 0.9913], ["O", "1a", 0.2823, 0.0005, 0.2132], ["O", "1a", 0.241, 0.0004, 0.7691], ["O", "1a", 0.4987, 0.2703, 0.2227], ["O", "1a", 0.5004, 0.2332, 0.771], ["O", "1a", 0.501, 0.7672, 0.7702], ["O", "1a", 0.5016, 0.7294, 0.2223], ["O", "1a", 0.7606, -0.0002, 0.7641], ["O", "1a", 0.7179, 0.9985, 0.2177], ["O", "1a", 0.7273, 0.2261, 0.4953], ["O", "1a", 0.7779, 0.2709, 0.9909], ["O", "1a", 0.7783, 0.7291, 0.9923], ["O", "1a", 0.7262, 0.7748, 0.494], ["O", "1a", 0.7747, 0.502, 0.2561], ["O", "1a", 0.7403, 0.5007, 0.7251], ["O", "1a", 0.9994, 0.7844, 0.2724]], "relaxed_in": "r²SCAN+U (U = 1.7 eV on Mn and 2.5 eV on Fe)", "starting_structure": "a calculated one from the Materials Project"}, "values": {"magnetic_order": "ferrimagnetic", "kind_of_order_is_decided_in_this_method": false, "net_moment_μB_per_formula_unit": 15.0, "magnetisation_T": 0.4, "site_moments_μB": {"Mn1": -2.46, "Mn2": 2.63, "Mn3": 2.72, "Mn4": 2.63, "Mn5": -2.5, "Fe1": 3.39, "Fe2": 3.47, "Fe3": 3.51, "O3": 0.04, "O5": 0.04, "O12": 0.04, "O18": 0.03, "O19": 0.03, "O22": 0.03}, "spin_polarisation_at_fermi_level_percent": 100, "whole_band_gap_of_the_insulating_spin_eV": 1.24, "list_of_orders": [{"order": "the ground state's order (spins opposed in none of the Fe3–Mn3 pairs at 3.75 Å, all of the Mn1–Mn2 pairs at 3.75 Å, all of the Mn4–Mn5 pairs at 3.75 Å and all of the Mn1–Mn4 pairs at 3.78 Å)", "energy_meV_per_magnetic_atom": -19.4}, {"order": "spins opposed in none of the Fe3–Mn3 pairs at 3.75 Å, all of the Mn1–Mn2 pairs at 3.75 Å, all of the Mn4–Mn5 pairs at 3.75 Å and none of the Mn1–Mn4 pairs at 3.78 Å", "energy_meV_per_magnetic_atom": -9.6}, {"order": "spins opposed in none of the Fe3–Mn3 pairs at 3.75 Å, none of the Mn1–Mn2 pairs at 3.75 Å, none of the Mn4–Mn5 pairs at 3.75 Å and all of the Mn1–Mn4 pairs at 3.78 Å", "energy_meV_per_magnetic_atom": -8.2}, {"order": "parallel spins", "energy_meV_per_magnetic_atom": 0}, {"order": "Fe opposed to Mn (spins opposed in all of the Fe3–Mn3 pairs at 3.75 Å, none of the Mn1–Mn2 pairs at 3.75 Å, none of the Mn4–Mn5 pairs at 3.75 Å and none of the Mn1–Mn4 pairs at 3.78 Å)", "energy_meV_per_magnetic_atom": 40}, {"order": "spins opposed in all of the Fe3–Mn3 pairs at 3.75 Å, all of the Mn1–Mn2 pairs at 3.75 Å, all of the Mn4–Mn5 pairs at 3.75 Å and all of the Mn1–Mn4 pairs at 3.78 Å", "energy_meV_per_magnetic_atom": 91}]}, "ground_state": {"method": "r²SCAN+U", "program": "dft", "energy_above_hull_meV_per_atom": 38}, "notes_on_the_results": {"notes": ["By their coarse meshes of k-points, the list's energies can be several meV off.", "The magnetic order is undecided, since the lowest states are too close to rank with confidence. One of them has a net moment of 21.0 μB per formula unit, and the values are for another. Spins are opposed in all of the Mn1–Mn2 pairs at 3.75 Å and in all of the Mn4–Mn5 pairs at 3.75 Å. The pairs that O bridges at over 140° are Fe–O–Mn at 3.75 Å (161°) and 3.79 Å (160 to 168°), 1/5 opposed; Fe–O–Fe at 3.75 to 3.82 Å (160 to 167°), all parallel; and Mn–O–Mn at 3.75 Å (167 to 169°) and 3.79 Å (164 to 170°), all opposed.", "This is the lowest state found from 70 collinear starts. The list's distances and energies, per Mn or Fe atom, are from rougher runs with fewer k-points, on one structure close to the final one. With the two compared states relaxed and with the full k-points, this state lies 12.5 meV per Mn or Fe atom below parallel spins. The list leaves out further states, from −5.5 up.", "The electrons with a U may settle in several states, and this is the lowest that a search found in this cell.", "It is a half-metal, with its gap in the minority spin.", "The crystal comes out as a metal with its U, which suits insulators: a U favours moments, and an order of charges or orbitals that would open a gap can be missed."]}}